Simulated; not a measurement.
{"material": "amorphous SiO₂/largely crystalline HfO₂ with an oxide layer of 50% Mg and 50% Sc", "family": "dipole layers between amorphous silica and largely crystalline hafnia", "design": {"dopant": "Sc", "codopant": "Mg", "share": 50}, "added_cations_1e14_per_cm2": {"Mg": 3.63, "Sc": 3.63}, "method": "Learned potentials made this structure. NEP89 quenched the two films, and PET-MAD relaxed them, and then, with every mass set to 25 u, melted the middle of the stack at 5000 K, held it at 3200 K for 4.5 ps, cooled it to 1400 K in 9 ps and then to 100 K, and relaxed it. r²SCAN at 500 eV (PAW, Γ point, dipole correction) then relaxed it for up to 12 steps, towards 0.12 eV/Å. Atoms tagged 0 stayed where the potentials put them, and those tagged 2 moved as one body. The undoped stacks' and crystalline oxides' values were calculated beforehand in the DFT code, with the same PAW files. A threshold shift is the vacuum step of a blank, which is the same stack with a layer of HfO₂, less this stack's.", "check_against_measurements": "This method missed its check: for six elements, differences between mean shifts were 0.32 V off, where 0.25 was allowed and predicting no change gives 0.44. That supports a large change's direction, and not its size. The other quantities are unchecked. Measured with Sc alone, in other stacks: −0.05 V for a whole film of its oxide, with fixed charge taken out (Adachi et al., ECS Transactions 11(4), 157, 2007).", "limits": "There is no silicon channel, gate metal or fixed charge, and the layer was put at the interface by hand. The potentials have no explicit long-range electrostatics. PET-MAD's energies favour large dipoles more than r²SCAN's do, so it probably exaggerates differences between layers. The slab's free faces can set its gap. The melt's height is fixed by an assumed volume for each oxide, which the added thickness mostly repeats.", "note": "This is one small glass. Its step scatters from glass to glass by 0.6 to 1.2 V, depending on the layer, so only the mean of many is a prediction. A state's shares are as the DFT code divides it among the atoms, and another division would give other shares.", "zero_of_the_shifts": "The blank only adds HfO₂ to HfO₂, which should shift nothing, yet its vacuum step lies 0.26 ± 0.05 V from that of the stack with no layer, for an unknown cause. So the zero of these shifts is unsure by about that much, and those from the blank were mostly more negative than the measured ones.", "threshold_shift_of_all_cells_V": {"mean": -0.277, "standard_error": 0.072, "cells": 128, "mean_from_the_stack_with_no_layer": -0.012}, "r2SCAN": {"vacuum_step_hafnia_less_silica_eV": -1.572, "slab_gap_eV": 3.993, "highest_filled_state_shares": {"O": 0.95, "Si": 0.03, "Hf": 0.0, "Mg": 0.01, "Sc": 0.01}, "lowest_empty_state_shares": {"O": 0.39, "Si": 0.0, "Hf": 0.61, "Mg": 0.0, "Sc": 0.0}, "threshold_shift_V": 0.517, "largest_force_left_eV_per_angstrom": 0.733, "dopants": {"Mg": {"effective_coordination_number": 4.15, "oxygen_bond_angstrom": 1.989, "share_of_its_oxygens_on_Si": 0.57, "share_of_its_oxygens_on_Hf": 0.57}, "Sc": {"effective_coordination_number": 5.07, "oxygen_bond_angstrom": 2.109, "share_of_its_oxygens_on_Si": 0.11, "share_of_its_oxygens_on_Hf": 0.94}}, "Si_O_Si_bridges": 45, "oxygens_on_one_Si": 7, "O_O_bonds": 0}, "structure_from_the_learned_potentials": {"cell_angstrom": [10.5, 10.5, 28.0], "elements": "O Si O O O Si Si Si Si O O Si O O Si O O Si O O O Si O O O O O Si Si Si O O O O O Si O Si O Si O O O Si Si O O O Si Si O O Si O Si O O O O O O Si O O Si O O O O O O Si Hf O O Hf O Hf O Hf O O Hf O Hf O O O O O Hf Hf Hf O O Hf O O O Hf O Hf O Hf O O O O Hf Hf Hf Hf O Hf O O O Hf O O O O O Hf O Hf O O O O Hf O O O O Hf O O O O O Hf O O O Mg O O O Mg Mg Sc Sc Mg Sc O O O O O O Sc", "tags": "000101101000011110101101111000110100010111000001100111101000011001010111222211211122221111112221221122221111221112222112212122111112211121222211111111111111111111", "positions_angstrom": [[9.705, 2.914, 5.251], [5.353, 4.503, 6.662], [2.316, 9.972, 5.776], [6.077, 3.641, 10.594], [0.91, 6.389, 7.591], [9.248, 6.359, 11.94], [6.491, 9.679, 10.831], [0.956, 6.766, 5.992], [1.762, 6.62, 11.218], [6.154, 0.969, 7.857], [7.594, 1.298, 5.689], [10.492, 2.656, 8.401], [0.578, 3.699, 7.306], [7.332, 8.834, 9.728], [4.708, 2.674, 10.883], [1.575, 7.513, 9.827], [2.098, 10.122, 10.324], [9.18, 1.547, 6.027], [5.156, 10.046, 10.03], [6.654, 5.392, 6.282], [0.828, 3.485, 12.015], [2.349, 9.566, 11.863], [1.204, 1.643, 8.779], [1.032, 9.89, 12.728], [8.506, 7.234, 13.187], [5.147, 1.917, 12.214], [8.97, 4.708, 11.932], [7.882, 5.614, 7.288], [3.874, 9.891, 6.312], [2.011, 6.292, 8.777], [0.313, 6.558, 11.979], [6.331, 6.257, 9.91], [5.508, 2.968, 6.145], [2.493, 5.522, 12.496], [10.183, 0.298, 5.678], [0.75, 9.684, 6.241], [4.953, 0.424, 5.609], [7.566, 7.28, 9.524], [9.308, 1.839, 7.626], [2.367, 3.896, 12.314], [10.029, 0.106, 10.14], [3.389, 3.508, 11.163], [0.666, 5.363, 5.169], [6.073, 1.426, 6.291], [3.725, 6.947, 6.474], [9.153, 5.271, 6.443], [5.13, 4.514, 8.283], [2.013, 5.278, 10.046], [9.877, 3.459, 11.35], [10.303, 4.247, 5.984], [4.221, 5.457, 6.017], [9.946, 3.397, 9.74], [0.953, 0.069, 9.263], [8.872, 9.854, 12.51], [6.299, 4.718, 9.381], [3.804, 10.355, 7.876], [9.16, 2.04, 11.832], [2.442, 7.147, 5.538], [4.506, 8.368, 6.237], [0.769, 9.697, 7.874], [0.193, 8.203, 5.775], [8.439, 8.892, 13.754], [7.409, 0.597, 10.926], [7.91, 7.113, 7.938], [4.909, 0.551, 8.826], [2.561, 7.874, 12.077], [7.689, 4.542, 8.509], [4.395, 1.914, 9.507], [3.37, 6.848, 8.071], [3.624, 10.183, 12.612], [8.77, 6.87, 10.501], [9.01, 0.444, 11.327], [1.164, 6.436, 22.392], [1.156, 2.434, 20.824], [1.164, 4.96, 21.009], [4.662, 1.182, 22.405], [8.03, 9.277, 17.172], [1.237, 2.699, 15.129], [2.914, 5.286, 22.825], [1.187, 2.252, 18.75], [2.971, 8.708, 15.065], [4.654, 3.57, 17.138], [6.411, 3.846, 21.298], [6.414, 0.034, 22.831], [1.16, 1.179, 22.404], [8.16, 10.213, 21.01], [10.168, 1.481, 15.369], [2.856, 3.673, 19.181], [2.937, 8.609, 19.038], [4.918, 9.065, 17.105], [6.313, 4.929, 17.338], [6.367, 10.379, 16.503], [8.162, 6.435, 22.395], [4.658, 7.683, 20.817], [1.162, 10.214, 21.003], [2.972, 4.825, 17.355], [2.911, 2.476, 22.779], [8.157, 2.436, 20.819], [2.895, 1.137, 18.259], [1.03, 8.02, 18.473], [6.414, 7.726, 22.772], [8.161, 1.184, 22.403], [4.663, 10.211, 21.016], [2.912, 3.844, 21.303], [10.054, 1.12, 18.336], [9.541, 9.299, 14.893], [1.005, 9.457, 16.952], [6.755, 6.494, 18.515], [6.412, 9.097, 21.3], [9.911, 9.1, 21.289], [9.625, 10.465, 16.702], [4.586, 2.28, 18.703], [2.258, 0.881, 15.19], [4.662, 6.43, 22.4], [2.906, 7.728, 22.77], [9.904, 2.48, 22.781], [8.158, 7.685, 20.81], [2.899, 6.825, 14.184], [2.515, 5.26, 15.444], [9.913, 5.291, 22.823], [4.661, 4.959, 21.01], [6.838, 5.564, 15.642], [9.912, 7.731, 22.76], [4.858, 7.829, 18.669], [4.658, 2.432, 20.82], [2.91, 9.097, 21.295], [1.589, 6.233, 17.759], [2.688, 3.024, 13.648], [4.441, 6.124, 17.68], [5.857, 0.963, 18.092], [8.213, 7.866, 18.616], [9.913, 0.036, 22.82], [6.412, 5.284, 22.823], [9.9, 8.942, 19.232], [7.366, 2.686, 14.08], [8.28, 2.471, 18.622], [2.907, 0.034, 22.824], [6.457, 8.909, 19.267], [8.161, 4.963, 21.007], [1.164, 7.685, 20.806], [6.409, 2.477, 22.774], [9.91, 3.848, 21.304], [6.418, 3.466, 19.167], [9.726, 7.026, 17.512], [4.795, 7.139, 13.962], [6.632, 6.871, 14.333], [6.268, 8.946, 12.184], [0.876, 7.267, 14.71], [9.953, 3.484, 19.204], [7.049, 2.3, 12.301], [3.88, 1.307, 13.731], [0.276, 5.969, 16.025], [1.094, 9.351, 14.592], [5.004, 9.143, 13.668], [3.202, 10.166, 16.501], [8.084, 3.854, 17.244], [10.3, 4.193, 15.074], [7.044, 8.91, 14.607], [1.528, 3.244, 17.013], [4.956, 0.328, 15.16], [7.993, 1.301, 16.734], [8.573, 2.984, 15.404]]}, "structure_after_r2SCAN": {"cell_angstrom": [10.5, 10.5, 28.0], "elements": "O Si O O O Si Si Si Si O O Si O O Si O O Si O O O Si O O O O O Si Si Si O O O O O Si O Si O Si O O O Si Si O O O Si Si O O Si O Si O O O O O O Si O O Si O O O O O O Si Hf O O Hf O Hf O Hf O O Hf O Hf O O O O O Hf Hf Hf O O Hf O O O Hf O Hf O Hf O O O O Hf Hf Hf Hf O Hf O O O Hf O O O O O Hf O Hf O O O O Hf O O O O Hf O O O O O Hf O O O Mg O O O Mg Mg Sc Sc Mg Sc O O O O O O Sc", "tags": "000101101000011110101101111000110100010111000001100111101000011001010111222211211122221111112221221122221111221112222112212122111112211121222211111111111111111111", "positions_angstrom": [[9.705, 2.914, 5.251], [5.353, 4.503, 6.662], [2.316, 9.972, 5.776], [6.201, 3.661, 10.551], [0.91, 6.389, 7.591], [9.394, 6.237, 11.912], [6.601, 9.62, 10.804], [0.956, 6.766, 5.992], [1.86, 6.568, 11.185], [6.154, 0.969, 7.857], [7.594, 1.298, 5.689], [10.492, 2.656, 8.401], [0.578, 3.699, 7.306], [7.553, 8.783, 9.807], [4.923, 2.694, 10.915], [1.572, 7.488, 9.826], [2.176, 10.083, 10.241], [9.18, 1.547, 6.027], [5.31, 9.969, 9.93], [6.654, 5.392, 6.282], [0.996, 3.35, 11.848], [2.47, 9.507, 11.759], [1.204, 1.643, 8.779], [1.223, 9.836, 12.712], [8.743, 7.137, 13.162], [5.352, 1.958, 12.274], [9.141, 4.601, 12.029], [7.882, 5.614, 7.288], [3.874, 9.891, 6.312], [2.011, 6.292, 8.777], [0.434, 6.518, 11.958], [6.345, 6.284, 9.898], [5.508, 2.968, 6.145], [2.563, 5.453, 12.436], [10.183, 0.298, 5.678], [0.75, 9.684, 6.241], [4.953, 0.424, 5.609], [7.648, 7.226, 9.54], [9.308, 1.839, 7.626], [2.498, 3.833, 12.203], [10.106, 0.081, 10.122], [3.625, 3.584, 11.127], [0.666, 5.363, 5.169], [6.073, 1.426, 6.291], [3.725, 6.947, 6.474], [9.153, 5.271, 6.443], [5.13, 4.514, 8.283], [2.065, 5.244, 10.008], [9.966, 3.347, 11.374], [10.303, 4.247, 5.984], [4.221, 5.457, 6.017], [9.905, 3.32, 9.761], [1.004, 0.065, 9.235], [9.081, 9.735, 12.489], [6.308, 4.743, 9.366], [3.804, 10.355, 7.876], [9.285, 1.937, 11.962], [2.442, 7.147, 5.538], [4.506, 8.368, 6.237], [0.769, 9.697, 7.874], [0.193, 8.203, 5.775], [8.851, 8.762, 13.769], [7.538, 0.52, 10.997], [7.91, 7.113, 7.938], [4.909, 0.551, 8.826], [2.725, 7.814, 11.985], [7.689, 4.542, 8.509], [4.469, 1.854, 9.621], [3.37, 6.848, 8.071], [3.782, 10.152, 12.398], [8.832, 6.654, 10.473], [9.152, 0.359, 11.351], [1.738, 6.359, 22.174], [1.729, 2.356, 20.606], [1.737, 4.882, 20.79], [5.235, 1.105, 22.186], [8.45, 9.17, 17.014], [1.593, 2.536, 15.052], [3.487, 5.208, 22.606], [1.739, 2.183, 18.574], [3.359, 8.615, 14.875], [5.145, 3.475, 16.886], [6.985, 3.768, 21.08], [6.987, -0.044, 22.612], [1.734, 1.102, 22.185], [8.733, 10.135, 20.791], [10.588, 1.26, 15.452], [3.438, 3.592, 18.964], [3.513, 8.547, 18.782], [5.549, 8.827, 16.713], [6.793, 4.805, 17.058], [6.935, 10.381, 15.944], [8.736, 6.358, 22.176], [5.232, 7.605, 20.598], [1.735, 10.137, 20.784], [3.482, 4.743, 17.15], [3.484, 2.398, 22.56], [8.731, 2.358, 20.6], [3.334, 1.058, 18.116], [1.596, 7.91, 18.296], [6.988, 7.648, 22.554], [8.735, 1.106, 22.184], [5.236, 10.133, 20.797], [3.485, 3.766, 21.084], [10.589, 1.083, 18.352], [9.94, 9.202, 14.879], [1.506, 9.359, 16.837], [7.292, 6.402, 18.182], [6.985, 9.02, 21.082], [10.484, 9.022, 21.07], [10.11, 10.254, 16.877], [5.084, 2.195, 18.444], [2.674, 0.771, 15.107], [5.236, 6.352, 22.181], [3.479, 7.651, 22.551], [10.478, 2.402, 22.562], [8.731, 7.608, 20.591], [3.155, 6.717, 14.057], [2.872, 5.118, 15.279], [10.486, 5.213, 22.604], [5.235, 4.882, 20.791], [7.119, 5.291, 15.272], [10.486, 7.653, 22.541], [5.426, 7.78, 18.344], [5.232, 2.354, 20.601], [3.484, 9.019, 21.076], [2.106, 6.12, 17.62], [2.862, 2.912, 13.49], [4.958, 6.011, 17.466], [5.808, 0.764, 17.372], [8.708, 7.765, 18.422], [10.487, -0.042, 22.602], [6.986, 5.206, 22.604], [10.425, 8.926, 18.956], [7.663, 1.438, 14.469], [8.904, 2.509, 18.478], [3.481, -0.044, 22.605], [6.985, 8.839, 19.065], [8.735, 4.885, 20.788], [1.738, 7.607, 20.587], [6.982, 2.399, 22.555], [10.484, 3.77, 21.085], [6.948, 3.276, 18.91], [10.238, 6.902, 17.381], [5.048, 6.97, 13.764], [6.88, 6.814, 14.173], [6.354, 8.925, 12.169], [1.211, 7.154, 14.744], [10.541, 3.541, 18.995], [7.173, 1.668, 12.679], [4.043, 1.181, 13.591], [0.681, 5.75, 15.952], [1.495, 9.344, 14.61], [5.004, 9.003, 13.532], [3.899, 10.138, 16.377], [8.627, 3.798, 16.979], [10.6, 3.909, 14.91], [7.43, 8.767, 14.554], [1.979, 3.214, 16.856], [5.25, 0.116, 14.815], [8.48, 1.192, 16.944], [8.998, 2.574, 15.364]]}, "run_times": ["melt and quench of 2 cells with the learned potential PET-MAD, 64 runs (162 atoms): 2,001 to 4,975 s each on 4 vCPUs (AMD EPYC, Intel Xeon).", "r²SCAN relaxation, 128 runs (162 atoms): 108 to 693 s each on 16 vCPUs (AMD EPYC, Intel Xeon).", "HSE06 single point, 4 runs (162 atoms): 415 to 692 s each on 16 vCPUs (AMD EPYC)."]}